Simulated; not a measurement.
{"formula": "LaCuSe2", "space_group": "P2_1/c", "property": "refractive index and optical absorption", "method": {"name": "r²SCAN by independent particles, moved to HSE06's gap, without excitons, local fields, phonons or spin–orbit coupling", "program": "dft", "known_error": "In our tests on 54 crystals with direct gaps over 1.2 eV, it missed the refractive index measured below the gap by 3% on average, while Abbe numbers were about a quarter too high, and absorption near the edge was often only half the measured."}, "notes": ["r²SCAN misplaces the f levels of La, so the transitions from or to them are unreliable.", "The onsets share the error of HSE06's gap. In our tests on 80 compounds of Cu or Ag, HSE06 missed the measured gap by 0.35 eV on average, and was usually too narrow.", "The remaining notes are on the crystal's structure and ground state.", "r²SCAN puts Cu's and Ag's filled d levels too high, so such a compound's gap is typically 0.6 to 1.1 eV too narrow, and can close."], "caution": "Some of these results are doubtful; see the notes after them.", "values": {"refractive_index_at_long_wavelengths": 2.93, "electronic_permittivity": 8.58, "refractive_index_at_589_nm": 3.38, "refractive_index_at_589_nm_by_polarisation": {"nearly perpendicular to the bc plane": 3.18, "at 5° from c": 3.45, "along b": 3.51}, "birefringence_at_long_wavelengths": 0.131, "birefringence_at_589_nm": 0.328, "abbe_number": null, "onset_of_direct_absorption_at_1_per_μm_eV": 1.79, "onset_above_band_gap_eV": 0.07, "onset_of_direct_absorption_at_10_per_μm_eV": 2.48, "direct_absorption_at_589_nm_per_μm": 3.3, "efficiency_of_an_ideal_solar_cell_0.5_μm_thick_by_direct_absorption_percent": 25.6}, "structure": {"cell": {"a": 6.853, "b": 7.596, "c": 7.24, "beta": 97.26}, "sites": [["La", "4e", 0.191, 0.0503, 0.2999], ["Cu", "4e", 0.4314, 0.6571, 0.452], ["Se", "4e", 0.0901, 0.7249, 0.4985], ["Se", "4e", 0.4088, 0.1144, 0.7229]], "relaxed_in": "r²SCAN", "starting_structure": "a measured one from the Crystallography Open Database"}, "ground_state": {"method": "r²SCAN", "program": "dft", "energy_above_hull_meV_per_atom": 0, "magnetic_order": "none"}, "notes_on_the_results": {"notes": ["Every transition is moved up by 0.52 eV, which makes the least direct gap 1.72 eV, as in HSE06. That is also its band gap.", "The transition across r²SCAN's least direct gap, at Γ, is allowed: its Kane energy 2|p|²/m is 1.26 eV, as a mean over polarisations.", "Some polarisation reaches 1 per μm at 1.73 eV, and at 2.34 eV all of them do, a spread of 0.61 eV. The first polarisation lies at 34° from c and the last at 24° from a, 87° apart.", "Up to 9 eV, the mean ε₂, smoothed, has peaks of 10 at 3.8 eV and 9.4 at 6.1 eV.", "Light of 589 nm lies above the direct gap, so the index there is the real part of a complex one, which we haven't tested and which can change fast with the wavelength. The mean index rises by 0.3019 from 656 to 486 nm, for an Abbe number of 7.9, which doesn't count, since the crystal absorbs at or near those wavelengths.", "Sunlight (AM1.5G) offers 21.8 mA/cm² above the band gap of 1.72 eV, of which a film 500 nm thick on a mirror, with no reflection at its front, absorbs 19.6. With only the radiative loss of a perfect absorber with that gap, a film's efficiency would be 25.6%."]}, "run_times": {"this_property": ["HSE06 single point with band energies (16 atoms, 40 k-points, bands at 1 k-point): 61 s on 16 vCPUs (AMD EPYC).", "r²SCAN single point with independent-particle optics, 2 runs (16 atoms, 48 k-points): 38 s (1 k-point for the optics, 72 empty bands) and 31 min (118 empty bands) on 4 vCPUs (AMD EPYC).", "Together these used 2.4 vCPU-hours."]}}